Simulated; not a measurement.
{"formula": "Cs(Cl2)(NO3)2", "space_group": "P-1", "property": "band gap", "method": {"name": "HSE06, without phonons or spin–orbit coupling", "program": "dft", "known_error": "In our tests HSE06 and r²SCAN disagreed on which magnets are half-metals, as on Co₂MnSi and Co₂FeSi, and we have no test of one spin's gap against measurement."}, "notes": ["HSE06 exaggerates a metal's splitting of the spins, and can make a half-metal of one that really has no such gap, or no moments.", "The calculation keeps the crystal's symmetry, so it could miss a gap that needs orbitals or charges to order, or atoms to pair.", "The remaining notes are on the crystal's structure and ground state.", "Without a U, r²SCAN can turn an insulating oxide or halide with moments into a metal.", "r²SCAN can give a metal moments that are too large, or that the real one lacks, and can choose the wrong order."], "structure": {"cell": {"a": 5.576, "b": 6.302, "c": 6.762, "alpha": 99.87, "beta": 109.99, "gamma": 100.53}, "sites": [["Cs", "1a", 0, 0, 0], ["N", "2i", 0.3202, 0.7775, 0.5375], ["Cl", "2i", 0.472, 0.5756, 0.1319], ["O", "2i", 0.1156, 0.7111, 0.3705], ["O", "2i", 0.3144, 0.8491, 0.7177], ["O", "2i", 0.4609, 0.2265, 0.4747]], "relaxed_in": "r²SCAN", "starting_structure": "a calculated one from the Alexandria database"}, "values": {"band_gap_eV": 0.0, "gap_of_one_spin_eV": 4.84, "sizes_of_the_largest_moments_within_atomic_spheres_μB": {"O": 0.12}}, "ground_state": {"method": "r²SCAN", "program": "dft", "energy_above_hull_meV_per_atom": 51, "band_gap_eV": 0.0, "magnetic_order": "ferromagnetic", "kind_of_order_is_decided_in_this_method": false}, "notes_on_the_results": {"notes": ["The bands touch, cross or nearly do, so any gap is under 0.05 eV.", "The band edges aren't followed once the gap has closed, so how far the bands overlap or have crossed is unknown.", "It is a half-metal in HSE06: the majority spin has a gap of 4.84 eV, with the Fermi level about 1.0 eV above the gap's lower edge.", "In r²SCAN it is a half-metal too.", "The remaining notes are on the crystal's structure and ground state.", "The ground state's Fermi level lies about 0.2 eV below a gap of about 2.8 eV, with 1 hole between them for every 11 atoms."]}, "run_times": {"this_property": ["HSE06 single point with band energies (11 atoms, 80 k-points, bands at 6 k-points, spin-polarised): 50 s on 16 vCPUs (Intel Xeon)."]}}